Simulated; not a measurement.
{"series": "Wet etching by H₃PO₄, with 3 further water molecules: Ge–OH, with H or SiH₃ on the centre", "what_changes": "the number of SiH₃ groups on the centre", "about": "These values are gathered from the members' own records, and the series may have further members that aren't given here. A pair of members is compared in the methods that have both. The methods disagree on it if two put it in opposite orders, each by more than any stated margin, and it's otherwise too close to tell if one is within that margin. Signs are counted likewise. A percentage is null where the mean size is within the margin. Agreement between methods doesn't show that they're right.", "quantities": [{"quantity": "the free-energy barrier at 25 °C, in kJ/mol, as the largest rise from the separate reactants, their complex or an intermediate", "methods_and_checks": ["Each cluster is a free molecule, whose name gives the bond that breaks after a dash, or as atoms 1 and 2 of its SMILES, and one step's rate isn't a film's etch rate. The functionals' values are def2-TZVPD single points by PySCF 2.15.1, in SMD water unless another continuum is named, on B3LYP-D4's structures, which a learned potential proposed, and with B3LYP-D4's vibrations. Any CCSD(T) is Psi4 1.11's DLPNO, with MP2's correction to the basis limit and ωB97M-V's solvation. The separate reactants are the cluster alone, and the etchant with its waters, each at 1 mol/L but for water, which is pure. Every method's barrier is along the path whose top is the lowest found by ωB97M-V, though it may start from a minimum beside that path, and every method's highest free energy is on that same path, which needn't be the lowest by the other methods. These calculations missed their check against measurements. ωB97M-V's barriers are 13 kJ/mol (17%) off on average for molecules in water, and order 49 of 53 clearly different pairs rightly, but its differences are about as far off as the measured ones are large. Against films' etch rates it's 27 kJ/mol (30%) off for Si, Ge and their compounds, and 44 (54%) too low for metals' oxides. It orders only 24 of 35 clear pairs of films rightly, and wrongly makes nitride faster than silica in dilute HF, and Ge slower than Si in H₂O₂."], "members": [{"member": "GeH₃–OH", "note": "Associative. Its record lists a doubt.", "ωB97M-V": 54.1, "PBE0-D3(BJ)": 50.2, "r²SCAN-D4": 47.8, "LC-ωPBE-D3(BJ)": 53.5, "ωB97M-V in C-PCM": 62.8}, {"member": "GeH₂(SiH₃)–OH", "note": "Associative.", "ωB97M-V": 46.4, "PBE0-D3(BJ)": 44.8, "r²SCAN-D4": 42.0, "LC-ωPBE-D3(BJ)": 45.0, "ωB97M-V in C-PCM": 50.8}, {"member": "GeH(SiH₃)₂–OH", "note": "Associative.", "ωB97M-V": 40.9, "PBE0-D3(BJ)": 41.9, "r²SCAN-D4": 39.3, "LC-ωPBE-D3(BJ)": 39.4, "ωB97M-V in C-PCM": 45.3}, {"member": "Ge(SiH₃)₃–OH", "note": "Direct.", "ωB97M-V": 50.3, "PBE0-D3(BJ)": 49.4, "r²SCAN-D4": 46.8, "LC-ωPBE-D3(BJ)": 45.9, "ωB97M-V in C-PCM": 58.5}], "agreement": {"margin": 4.0, "all methods": {"on_each_member's_sign": {"agree": 4, "disagree": 0}, "on_each_pair's_order": {"agree": 3, "disagree": 0, "too_close_to_tell": 3}}, "PBE0-D3(BJ) against ωB97M-V": {"on_each_member's_sign": {"agree": 4, "disagree": 0}, "on_each_pair's_order": {"agree": 3, "disagree": 0, "too_close_to_tell": 3}, "mean_difference": -1.35, "mean_absolute_difference_as_percent_of_the_mean_size": 3.9, "mean_absolute_difference_in_changes_between_members_as_percent_of_their_mean_size": 35.4}, "r²SCAN-D4 against ωB97M-V": {"on_each_member's_sign": {"agree": 4, "disagree": 0}, "on_each_pair's_order": {"agree": 3, "disagree": 0, "too_close_to_tell": 3}, "mean_difference": -3.95, "mean_absolute_difference_as_percent_of_the_mean_size": 8.2, "mean_absolute_difference_in_changes_between_members_as_percent_of_their_mean_size": 34.5}, "LC-ωPBE-D3(BJ) against ωB97M-V": {"on_each_member's_sign": {"agree": 4, "disagree": 0}, "on_each_pair's_order": {"agree": 4, "disagree": 0, "too_close_to_tell": 2}, "mean_difference": -1.97, "mean_absolute_difference_as_percent_of_the_mean_size": 4.1, "mean_absolute_difference_in_changes_between_members_as_percent_of_their_mean_size": 26.4}, "ωB97M-V in C-PCM against ωB97M-V": {"on_each_member's_sign": {"agree": 4, "disagree": 0}, "on_each_pair's_order": {"agree": 4, "disagree": 0, "too_close_to_tell": 2}, "mean_difference": 6.42, "mean_absolute_difference_as_percent_of_the_mean_size": 13.4, "mean_absolute_difference_in_changes_between_members_as_percent_of_their_mean_size": 38.4}}}, {"quantity": "the path's highest free energy above the separate reactants at 25 °C, in kJ/mol", "methods_and_checks": ["Each cluster is a free molecule, whose name gives the bond that breaks after a dash, or as atoms 1 and 2 of its SMILES, and one step's rate isn't a film's etch rate. The functionals' values are def2-TZVPD single points by PySCF 2.15.1, in SMD water unless another continuum is named, on B3LYP-D4's structures, which a learned potential proposed, and with B3LYP-D4's vibrations. Any CCSD(T) is Psi4 1.11's DLPNO, with MP2's correction to the basis limit and ωB97M-V's solvation. The separate reactants are the cluster alone, and the etchant with its waters, each at 1 mol/L but for water, which is pure. Every method's barrier is along the path whose top is the lowest found by ωB97M-V, though it may start from a minimum beside that path, and every method's highest free energy is on that same path, which needn't be the lowest by the other methods. These calculations missed their check against measurements. ωB97M-V's barriers are 13 kJ/mol (17%) off on average for molecules in water, and order 49 of 53 clearly different pairs rightly, but its differences are about as far off as the measured ones are large. Against films' etch rates it's 27 kJ/mol (30%) off for Si, Ge and their compounds, and 44 (54%) too low for metals' oxides. It orders only 24 of 35 clear pairs of films rightly, and wrongly makes nitride faster than silica in dilute HF, and Ge slower than Si in H₂O₂."], "members": [{"member": "GeH₃–OH", "ωB97M-V": 54.1, "PBE0-D3(BJ)": 50.2, "r²SCAN-D4": 47.8, "LC-ωPBE-D3(BJ)": 53.5, "ωB97M-V in C-PCM": 62.8}, {"member": "GeH₂(SiH₃)–OH", "ωB97M-V": 46.4, "PBE0-D3(BJ)": 44.8, "r²SCAN-D4": 42.0, "LC-ωPBE-D3(BJ)": 45.0, "ωB97M-V in C-PCM": 50.8}, {"member": "GeH(SiH₃)₂–OH", "ωB97M-V": 40.9, "PBE0-D3(BJ)": 41.9, "r²SCAN-D4": 39.3, "LC-ωPBE-D3(BJ)": 39.4, "ωB97M-V in C-PCM": 45.3}, {"member": "Ge(SiH₃)₃–OH", "ωB97M-V": 50.3, "PBE0-D3(BJ)": 49.4, "r²SCAN-D4": 46.8, "LC-ωPBE-D3(BJ)": 45.9, "ωB97M-V in C-PCM": 58.5}], "agreement": {"margin": 4.0, "all methods": {"on_each_member's_sign": {"agree": 4, "disagree": 0}, "on_each_pair's_order": {"agree": 3, "disagree": 0, "too_close_to_tell": 3}}, "PBE0-D3(BJ) against ωB97M-V": {"on_each_member's_sign": {"agree": 4, "disagree": 0}, "on_each_pair's_order": {"agree": 3, "disagree": 0, "too_close_to_tell": 3}, "mean_difference": -1.35, "mean_absolute_difference_as_percent_of_the_mean_size": 3.9, "mean_absolute_difference_in_changes_between_members_as_percent_of_their_mean_size": 35.4}, "r²SCAN-D4 against ωB97M-V": {"on_each_member's_sign": {"agree": 4, "disagree": 0}, "on_each_pair's_order": {"agree": 3, "disagree": 0, "too_close_to_tell": 3}, "mean_difference": -3.95, "mean_absolute_difference_as_percent_of_the_mean_size": 8.2, "mean_absolute_difference_in_changes_between_members_as_percent_of_their_mean_size": 34.5}, "LC-ωPBE-D3(BJ) against ωB97M-V": {"on_each_member's_sign": {"agree": 4, "disagree": 0}, "on_each_pair's_order": {"agree": 4, "disagree": 0, "too_close_to_tell": 2}, "mean_difference": -1.97, "mean_absolute_difference_as_percent_of_the_mean_size": 4.1, "mean_absolute_difference_in_changes_between_members_as_percent_of_their_mean_size": 26.4}, "ωB97M-V in C-PCM against ωB97M-V": {"on_each_member's_sign": {"agree": 4, "disagree": 0}, "on_each_pair's_order": {"agree": 4, "disagree": 0, "too_close_to_tell": 2}, "mean_difference": 6.42, "mean_absolute_difference_as_percent_of_the_mean_size": 13.4, "mean_absolute_difference_in_changes_between_members_as_percent_of_their_mean_size": 38.4}}}, {"quantity": "the free energy of the whole reaction with the neutral reagent, between separate molecules with no explicit water at 25 °C, in kJ/mol", "methods_and_checks": ["Each cluster is a free molecule, whose name gives the bond that breaks after a dash, or as atoms 1 and 2 of its SMILES, and one step's rate isn't a film's etch rate. The functionals' values are def2-TZVPD single points by PySCF 2.15.1, in SMD water unless another continuum is named, on B3LYP-D4's structures, which a learned potential proposed, and with B3LYP-D4's vibrations. Any CCSD(T) is Psi4 1.11's DLPNO, with MP2's correction to the basis limit and ωB97M-V's solvation. The separate reactants are the cluster alone, and the etchant with its waters, each at 1 mol/L but for water, which is pure.", "Against eight measured equilibria, ωB97M-V's net reactions are 28 kJ/mol (109%) too favourable for the four in which HF replaces a borate's OH, and 6 (47%) off on average for the rest."], "members": [{"member": "GeH₃–OH", "ωB97M-V": -12.5, "PBE0-D3(BJ)": -11.2, "r²SCAN-D4": -8.9, "LC-ωPBE-D3(BJ)": -13.6, "CCSD(T)": -13.2, "ωB97M-V in C-PCM": -8.3}, {"member": "GeH₂(SiH₃)–OH", "ωB97M-V": -13.9, "PBE0-D3(BJ)": -12.8, "r²SCAN-D4": -10.4, "LC-ωPBE-D3(BJ)": -15.5, "CCSD(T)": -14.5, "ωB97M-V in C-PCM": -11.0}, {"member": "GeH(SiH₃)₂–OH", "ωB97M-V": -16.0, "PBE0-D3(BJ)": -13.7, "r²SCAN-D4": -10.8, "LC-ωPBE-D3(BJ)": -18.1, "CCSD(T)": -16.5, "ωB97M-V in C-PCM": -13.9}, {"member": "Ge(SiH₃)₃–OH", "ωB97M-V": -17.6, "PBE0-D3(BJ)": -15.4, "r²SCAN-D4": -12.1, "LC-ωPBE-D3(BJ)": -20.0, "CCSD(T)": -17.7, "ωB97M-V in C-PCM": -16.2}], "agreement": {"margin": 4.0, "all methods": {"on_each_member's_sign": {"agree": 4, "disagree": 0}, "on_each_pair's_order": {"agree": 0, "disagree": 0, "too_close_to_tell": 6}}, "PBE0-D3(BJ) against ωB97M-V": {"on_each_member's_sign": {"agree": 4, "disagree": 0}, "on_each_pair's_order": {"agree": 1, "disagree": 0, "too_close_to_tell": 5}, "mean_difference": 1.73, "mean_absolute_difference_as_percent_of_the_mean_size": 11.5, "mean_absolute_difference_in_changes_between_members_as_percent_of_their_mean_size": null}, "r²SCAN-D4 against ωB97M-V": {"on_each_member's_sign": {"agree": 4, "disagree": 0}, "on_each_pair's_order": {"agree": 0, "disagree": 0, "too_close_to_tell": 6}, "mean_difference": 4.45, "mean_absolute_difference_as_percent_of_the_mean_size": 29.7, "mean_absolute_difference_in_changes_between_members_as_percent_of_their_mean_size": null}, "LC-ωPBE-D3(BJ) against ωB97M-V": {"on_each_member's_sign": {"agree": 4, "disagree": 0}, "on_each_pair's_order": {"agree": 1, "disagree": 0, "too_close_to_tell": 5}, "mean_difference": -1.8, "mean_absolute_difference_as_percent_of_the_mean_size": 12.0, "mean_absolute_difference_in_changes_between_members_as_percent_of_their_mean_size": null}, "CCSD(T) against ωB97M-V": {"on_each_member's_sign": {"agree": 4, "disagree": 0}, "on_each_pair's_order": {"agree": 1, "disagree": 0, "too_close_to_tell": 5}, "mean_difference": -0.475, "mean_absolute_difference_as_percent_of_the_mean_size": 3.2, "mean_absolute_difference_in_changes_between_members_as_percent_of_their_mean_size": null}, "ωB97M-V in C-PCM against ωB97M-V": {"on_each_member's_sign": {"agree": 4, "disagree": 0}, "on_each_pair's_order": {"agree": 1, "disagree": 0, "too_close_to_tell": 5}, "mean_difference": 2.65, "mean_absolute_difference_as_percent_of_the_mean_size": 17.7, "mean_absolute_difference_in_changes_between_members_as_percent_of_their_mean_size": null}}}]}